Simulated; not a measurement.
{"material": "amorphous La₀.₅Sc₀.₅O₁.₂₉N₀.₁₄ on GaN", "family": "amorphous insulators on GaN and silicon carbide", "design": {"channel": "GaN", "host": "Sc", "guest": "La", "share": 0.5, "nitrogen": 0.1}, "what": "one periodic stack of amorphous La₀.₅Sc₀.₅O₁.₂₉N₀.₁₄ and GaN(0001), with two interfaces", "formula": "Ga120La21Sc21H18N126O63", "method": "Quenched from the melt with the learned potential PET-MAD, and partly relaxed in r²SCAN with the channel's inner planes held. The barriers use this stack's line-up, HSE06 edges for the channel, and dielectric-dependent PBE0 edges for the vibrating glass. The channel is two mirrored halves, whose backs are capped with hydrogen and face each other across a gap.", "check_against_measurements": {"summary": "Barriers for holes were compared with 18 photoemission values from three groups, mostly of simple oxides on GaN. A change of insulator within one group's values was 0.63 eV off, against 1.03 eV for predicting no change, but among the metal oxides alone it was hardly better than predicting no change. Barriers for electrons failed the same check (1.6 eV off, no better than no change), and oxynitrides, the interface's own dipole and the other properties are unchecked.", "properties": {"barrier for holes": {"bar": "missed, with an error in a change of 0.63 eV, where 0.5 was allowed and predicting no change gives 1.03", "least_change_taken_as_resolved": "0.65 eV"}}, "failed": {"barrier for electrons": "an error in a change of 1.63 eV, against a bar of 0.50 and 1.60 for predicting no change"}}, "known_limit": "Against 12 measured cases on GaN and SiC, ten of this method's conduction edges were within about 0.8 eV, as often high as low. MgO's was about 3 eV too low, and that of an oxide of Al and Ti 1.5 eV too high. So a change in the barrier for electrons between insulators was no better than predicting none.", "caveats": ["By our own rule, a cell is partly crystallised if its cations' strongest Bragg peak is over half a perfect crystal's. Glassy ones have 0.15 to 0.4 of it, and some lie between.", "The hybrid's gaps of these glasses can miss those of real films by about 2 eV either way. Silica's is 9.9 eV against a measured 8.9 (Afanas'ev and Stesmans, 2000), and MgO's barriers on GaN are 2.3 eV for holes and 0.1 for electrons, against a measured 1.2 and 2.8 (Supardan and colleagues, 2019)."], "against_photoemission": "This very pair wasn't compared. In the check's La₂O₃ on GaN, the barrier for holes is 0.97 eV below one group's measured value. Nitrogen moves the valence edge, and this design may miss by another amount.", "quench_ps": 13.8, "partly_crystallised": false, "strongest_bragg_peak_of_the_cations": 0.225, "barriers_ev": {"electrons": 1.656, "holes": -0.374}, "r2scan_gap_at_one_k_point_ev": 1.417, "largest_force_left_ev_angstrom": 0.092, "structure_from_learned_potential": {"lattice_angstrom": [[9.567, 5.524, 0.0], [-9.567, 5.524, 0.0], [0.0, 0.0, 47.161]], "sites_fractional": [["Ga", 0.9962, 0.4932, 0.5889], ["Ga", 0.1686, 0.8365, 0.597], ["Ga", 0.9956, 0.0008, 0.5931], ["Ga", 0.1717, 0.3286, 0.5971], ["Ga", 0.3373, 0.6699, 0.5885], ["Ga", 0.338, 0.1565, 0.5953], ["Ga", 0.5054, 0.5067, 0.5944], ["Ga", 0.6684, 0.8317, 0.5945], ["Ga", 0.5221, 0.0147, 0.5978], ["Ga", 0.666, 0.336, 0.5983], ["Ga", 0.836, 0.6721, 0.5953], ["Ga", 0.8073, 0.1496, 0.5972], ["N", 0.1651, 0.6645, 0.5828], ["N", 0.3407, 0.9914, 0.582], ["N", 0.1711, 0.1638, 0.5817], ["N", 0.332, 0.4995, 0.5818], ["N", 0.5022, 0.8368, 0.5814], ["N", 0.4995, 0.3348, 0.5826], ["N", 0.6703, 0.6674, 0.5798], ["N", 0.8292, 0.0001, 0.5802], ["N", 0.6675, 0.1806, 0.5789], ["N", 0.8342, 0.503, 0.5824], ["N", 0.004, 0.8359, 0.5812], ["N", 0.9951, 0.3228, 0.5852], ["Ga", 0.1665, 0.6684, 0.5389], ["Ga", 0.3353, 0.9991, 0.5406], ["Ga", 0.168, 0.1658, 0.5402], ["Ga", 0.3335, 0.4982, 0.5394], ["Ga", 0.5026, 0.8367, 0.5395], ["Ga", 0.5005, 0.3328, 0.5408], ["Ga", 0.6673, 0.667, 0.5393], ["Ga", 0.8326, 0.0002, 0.5395], ["Ga", 0.6664, 0.1685, 0.5393], ["Ga", 0.8302, 0.4995, 0.5398], ["Ga", 0.0004, 0.8336, 0.54], ["Ga", 0.9987, 0.3288, 0.5404], ["N", 0.0, 0.5, 0.5263], ["N", 0.1667, 0.8333, 0.5263], ["N", 0.0, 0.0, 0.5263], ["N", 0.1667, 0.3333, 0.5263], ["N", 0.3333, 0.6667, 0.5263], ["N", 0.3333, 0.1667, 0.5263], ["N", 0.5, 0.5, 0.5263], ["N", 0.6667, 0.8333, 0.5263], ["N", 0.5, 0.0, 0.5263], ["N", 0.6667, 0.3333, 0.5263], ["N", 0.8333, 0.6667, 0.5263], ["N", 0.8333, 0.1667, 0.5263], ["Ga", 0.0, 0.5, 0.4848], ["Ga", 0.1667, 0.8333, 0.4848], ["Ga", 0.0, 0.0, 0.4848], ["Ga", 0.1667, 0.3333, 0.4848], ["Ga", 0.3333, 0.6667, 0.4848], ["Ga", 0.3333, 0.1667, 0.4848], ["Ga", 0.5, 0.5, 0.4848], ["Ga", 0.6667, 0.8333, 0.4848], ["Ga", 0.5, 0.0, 0.4848], ["Ga", 0.6667, 0.3333, 0.4848], ["Ga", 0.8333, 0.6667, 0.4848], ["Ga", 0.8333, 0.1667, 0.4848], ["N", 0.1667, 0.6667, 0.4712], ["N", 0.3333, 1.0, 0.4712], ["N", 0.1667, 0.1667, 0.4712], ["N", 0.3333, 0.5, 0.4712], ["N", 0.5, 0.8333, 0.4712], ["N", 0.5, 0.3333, 0.4712], ["N", 0.6667, 0.6667, 0.4712], ["N", 0.8333, 1.0, 0.4712], ["N", 0.6667, 0.1667, 0.4712], ["N", 0.8333, 0.5, 0.4712], ["N", 0.0, 0.8333, 0.4712], ["N", 1.0, 0.3333, 0.4712], ["Ga", 0.1667, 0.6667, 0.4297], ["Ga", 0.3333, 1.0, 0.4297], ["Ga", 0.1667, 0.1667, 0.4297], ["Ga", 0.3333, 0.5, 0.4297], ["Ga", 0.5, 0.8333, 0.4297], ["Ga", 0.5, 0.3333, 0.4297], ["Ga", 0.6667, 0.6667, 0.4297], ["Ga", 0.8333, 1.0, 0.4297], ["Ga", 0.6667, 0.1667, 0.4297], ["Ga", 0.8333, 0.5, 0.4297], ["Ga", 0.0, 0.8333, 0.4297], ["Ga", 1.0, 0.3333, 0.4297], ["N", 0.0, 0.5, 0.4162], ["N", 0.1667, 0.8333, 0.4162], ["N", 0.0, 0.0, 0.4162], ["N", 0.1667, 0.3333, 0.4162], ["N", 0.3333, 0.6667, 0.4162], ["N", 0.3333, 0.1667, 0.4162], ["N", 0.5, 0.5, 0.4162], ["N", 0.6667, 0.8333, 0.4162], ["N", 0.5, 0.0, 0.4162], ["N", 0.6667, 0.3333, 0.4162], ["N", 0.8333, 0.6667, 0.4162], ["N", 0.8333, 0.1667, 0.4162], ["Ga", 0.0, 0.5, 0.3747], ["Ga", 0.1667, 0.8333, 0.3747], ["Ga", 0.0, 0.0, 0.3747], ["Ga", 0.1667, 0.3333, 0.3747], ["Ga", 0.3333, 0.6667, 0.3747], ["Ga", 0.3333, 0.1667, 0.3747], ["Ga", 0.5, 0.5, 0.3747], ["Ga", 0.6667, 0.8333, 0.3747], ["Ga", 0.5, 0.0, 0.3747], ["Ga", 0.6667, 0.3333, 0.3747], ["Ga", 0.8333, 0.6667, 0.3747], ["Ga", 0.8333, 0.1667, 0.3747], ["N", 0.1667, 0.6667, 0.3611], ["N", 0.3333, 1.0, 0.3611], ["N", 0.1667, 0.1667, 0.3611], ["N", 0.3333, 0.5, 0.3611], ["N", 0.5, 0.8333, 0.3611], ["N", 0.5, 0.3333, 0.3611], ["N", 0.6667, 0.6667, 0.3611], ["N", 0.8333, 1.0, 0.3611], ["N", 0.6667, 0.1667, 0.3611], ["N", 0.8333, 0.5, 0.3611], ["N", 0.0, 0.8333, 0.3611], ["N", 1.0, 0.3333, 0.3611], ["H", 0.3333, 1.0, 0.3395], ["H", 0.1667, 0.1667, 0.3395], ["H", 0.3333, 0.5, 0.3395], ["H", 0.5, 0.8333, 0.3395], ["H", 0.6667, 0.6667, 0.3395], ["H", 0.6667, 0.1667, 0.3395], ["H", 0.8333, 0.5, 0.3395], ["H", 0.0, 0.8333, 0.3395], ["H", 1.0, 0.3333, 0.3395], ["Ga", 0.007, 0.5046, 0.9998], ["Ga", 0.1751, 0.8368, 0.9982], ["Ga", 0.997, 0.9947, 0.9965], ["Ga", 0.1638, 0.3304, 0.0091], ["Ga", 0.3359, 0.6731, 0.012], ["Ga", 0.3328, 0.1675, 0.9955], ["Ga", 0.491, 0.4966, 0.0013], ["Ga", 0.6661, 0.826, 0.0], ["Ga", 0.5043, 0.0065, 0.9974], ["Ga", 0.666, 0.3373, 0.9978], ["Ga", 0.8403, 0.6664, 0.0001], ["Ga", 0.8332, 0.1697, 0.9991], ["N", 0.1669, 0.6693, 0.0152], ["N", 0.3377, 0.0052, 0.0121], ["N", 0.165, 0.1634, 0.0123], ["N", 0.3281, 0.5002, 0.0168], ["N", 0.5049, 0.8388, 0.014], ["N", 0.4953, 0.3317, 0.0128], ["N", 0.6664, 0.6604, 0.0136], ["N", 0.8329, 0.9996, 0.0118], ["N", 0.6686, 0.1707, 0.0132], ["N", 0.8383, 0.4997, 0.0136], ["N", 0.0063, 0.8365, 0.0129], ["N", 0.9989, 0.334, 0.0144], ["Ga", 0.1627, 0.6671, 0.0567], ["Ga", 0.3344, 0.0011, 0.0538], ["Ga", 0.1669, 0.1624, 0.0551], ["Ga", 0.3345, 0.4991, 0.0583], ["Ga", 0.505, 0.8389, 0.0562], ["Ga", 0.4995, 0.3316, 0.0542], ["Ga", 0.6675, 0.6659, 0.055], ["Ga", 0.8345, 0.0007, 0.054], ["Ga", 0.6668, 0.1678, 0.0543], ["Ga", 0.8327, 0.4994, 0.0547], ["Ga", 0.0009, 0.8339, 0.0543], ["Ga", 0.9971, 0.3333, 0.0562], ["N", 0.0, 0.5, 0.0686], ["N", 0.1667, 0.8333, 0.0686], ["N", 0.0, 0.0, 0.0686], ["N", 0.1667, 0.3333, 0.0686], ["N", 0.3333, 0.6667, 0.0686], ["N", 0.3333, 0.1667, 0.0686], ["N", 0.5, 0.5, 0.0686], ["N", 0.6667, 0.8333, 0.0686], ["N", 0.5, 0.0, 0.0686], ["N", 0.6667, 0.3333, 0.0686], ["N", 0.8333, 0.6667, 0.0686], ["N", 0.8333, 0.1667, 0.0686], ["Ga", 0.0, 0.5, 0.1101], ["Ga", 0.1667, 0.8333, 0.1101], ["Ga", 0.0, 0.0, 0.1101], ["Ga", 0.1667, 0.3333, 0.1101], ["Ga", 0.3333, 0.6667, 0.1101], ["Ga", 0.3333, 0.1667, 0.1101], ["Ga", 0.5, 0.5, 0.1101], ["Ga", 0.6667, 0.8333, 0.1101], ["Ga", 0.5, 0.0, 0.1101], ["Ga", 0.6667, 0.3333, 0.1101], ["Ga", 0.8333, 0.6667, 0.1101], ["Ga", 0.8333, 0.1667, 0.1101], ["N", 0.1667, 0.6667, 0.1237], ["N", 0.3333, 1.0, 0.1237], ["N", 0.1667, 0.1667, 0.1237], ["N", 0.3333, 0.5, 0.1237], ["N", 0.5, 0.8333, 0.1237], ["N", 0.5, 0.3333, 0.1237], ["N", 0.6667, 0.6667, 0.1237], ["N", 0.8333, 1.0, 0.1237], ["N", 0.6667, 0.1667, 0.1237], ["N", 0.8333, 0.5, 0.1237], ["N", 0.0, 0.8333, 0.1237], ["N", 1.0, 0.3333, 0.1237], ["Ga", 0.1667, 0.6667, 0.1652], ["Ga", 0.3333, 1.0, 0.1652], ["Ga", 0.1667, 0.1667, 0.1652], ["Ga", 0.3333, 0.5, 0.1652], ["Ga", 0.5, 0.8333, 0.1652], ["Ga", 0.5, 0.3333, 0.1652], ["Ga", 0.6667, 0.6667, 0.1652], ["Ga", 0.8333, 1.0, 0.1652], ["Ga", 0.6667, 0.1667, 0.1652], ["Ga", 0.8333, 0.5, 0.1652], ["Ga", 0.0, 0.8333, 0.1652], ["Ga", 1.0, 0.3333, 0.1652], ["N", 0.0, 0.5, 0.1788], ["N", 0.1667, 0.8333, 0.1788], ["N", 0.0, 0.0, 0.1788], ["N", 0.1667, 0.3333, 0.1788], ["N", 0.3333, 0.6667, 0.1788], ["N", 0.3333, 0.1667, 0.1788], ["N", 0.5, 0.5, 0.1788], ["N", 0.6667, 0.8333, 0.1788], ["N", 0.5, 0.0, 0.1788], ["N", 0.6667, 0.3333, 0.1788], ["N", 0.8333, 0.6667, 0.1788], ["N", 0.8333, 0.1667, 0.1788], ["Ga", 0.0, 0.5, 0.2203], ["Ga", 0.1667, 0.8333, 0.2203], ["Ga", 0.0, 0.0, 0.2203], ["Ga", 0.1667, 0.3333, 0.2203], ["Ga", 0.3333, 0.6667, 0.2203], ["Ga", 0.3333, 0.1667, 0.2203], ["Ga", 0.5, 0.5, 0.2203], ["Ga", 0.6667, 0.8333, 0.2203], ["Ga", 0.5, 0.0, 0.2203], ["Ga", 0.6667, 0.3333, 0.2203], ["Ga", 0.8333, 0.6667, 0.2203], ["Ga", 0.8333, 0.1667, 0.2203], ["N", 0.1667, 0.6667, 0.2339], ["N", 0.3333, 1.0, 0.2339], ["N", 0.1667, 0.1667, 0.2339], ["N", 0.3333, 0.5, 0.2339], ["N", 0.5, 0.8333, 0.2339], ["N", 0.5, 0.3333, 0.2339], ["N", 0.6667, 0.6667, 0.2339], ["N", 0.8333, 1.0, 0.2339], ["N", 0.6667, 0.1667, 0.2339], ["N", 0.8333, 0.5, 0.2339], ["N", 0.0, 0.8333, 0.2339], ["N", 1.0, 0.3333, 0.2339], ["H", 0.3333, 1.0, 0.2555], ["H", 0.1667, 0.1667, 0.2555], ["H", 0.3333, 0.5, 0.2555], ["H", 0.5, 0.8333, 0.2555], ["H", 0.6667, 0.6667, 0.2555], ["H", 0.6667, 0.1667, 0.2555], ["H", 0.8333, 0.5, 0.2555], ["H", 0.0, 0.8333, 0.2555], ["H", 1.0, 0.3333, 0.2555], ["Sc", 0.0443, 0.162, 0.6571], ["La", 0.8747, 0.8819, 0.8676], ["O", 0.1054, 0.9887, 0.8975], ["O", 0.6794, 0.3434, 0.6373], ["Sc", 0.4157, 0.3226, 0.8336], ["Sc", 0.3917, 0.4768, 0.8868], ["O", 0.6653, 0.6621, 0.7956], ["O", 0.042, 0.503, 0.9612], ["Sc", 0.5969, 0.9033, 0.6597], ["Sc", 0.6868, 0.9526, 0.8148], ["O", 0.5163, 0.4089, 0.9066], ["N", 0.6697, 0.0679, 0.6285], ["Sc", 0.6533, 0.4937, 0.7766], ["O", 0.1902, 0.8598, 0.7748], ["La", 0.44, 0.8188, 0.8759], ["O", 0.0981, 0.4605, 0.7252], ["O", 0.9701, 0.1144, 0.7154], ["La", 0.2457, 0.9946, 0.859], ["La", 0.8178, 0.2037, 0.8726], ["O", 0.7728, 0.3177, 0.7045], ["O", 0.1504, 0.8326, 0.6359], ["O", 0.8409, 0.694, 0.6339], ["O", 0.64, 0.8351, 0.8494], ["La", 0.3259, 0.963, 0.6707], ["O", 0.366, 0.4496, 0.8068], ["O", 0.5371, 0.3737, 0.7443], ["Sc", 0.1867, 0.4167, 0.835], ["O", 0.2008, 0.7658, 0.8785], ["O", 0.6953, 0.6595, 0.7376], ["O", 0.8153, 0.6957, 0.898], ["N", 0.1422, 0.0587, 0.6758], ["La", 0.4186, 0.3246, 0.657], ["O", 0.5752, 0.0566, 0.6856], ["La", 0.5052, 0.1893, 0.929], ["O", 0.8476, 0.5455, 0.7678], ["O", 0.0581, 0.3086, 0.8007], ["Sc", 0.1824, 0.1657, 0.7131], ["O", 0.6806, 0.823, 0.687], ["O", 0.9842, 0.8983, 0.7482], ["O", 0.0343, 0.8485, 0.84], ["La", 0.0388, 0.8007, 0.9311], ["O", 0.1923, 0.7677, 0.7059], ["La", 0.6285, 0.0891, 0.7362], ["O", 0.3497, 0.592, 0.8552], ["Sc", 0.3289, 0.8206, 0.7971], ["O", 0.4301, 0.5024, 0.9652], ["Sc", 0.0817, 0.6214, 0.8468], ["Sc", 0.7271, 0.2255, 0.6612], ["La", 0.8102, 0.5419, 0.7138], ["O", 0.8474, 0.2323, 0.7547], ["O", 0.2253, 0.4093, 0.9162], ["O", 0.5756, 0.3295, 0.8026], ["Sc", 0.8529, 0.3713, 0.944], ["O", 0.8533, 0.1967, 0.9597], ["O", 0.7191, 0.9353, 0.7479], ["La", 0.7136, 0.4721, 0.871], ["O", 0.613, 0.5058, 0.6864], ["N", 0.4163, 0.6215, 0.7364], ["La", 0.9616, 0.1059, 0.77], ["O", 0.8566, 0.6718, 0.9614], ["O", 0.8675, 0.9535, 0.81], ["O", 0.5317, 0.018, 0.9591], ["O", 0.1988, 0.3148, 0.6352], ["O", 0.5165, 0.2321, 0.8574], ["La", 0.9463, 0.7761, 0.7953], ["La", 0.2776, 0.6166, 0.6956], ["O", 0.924, 0.2499, 0.6687], ["Sc", 0.0063, 0.8669, 0.6544], ["O", 0.375, 0.1292, 0.6324], ["O", 0.8917, 0.0683, 0.8972], ["O", 0.4689, 0.6689, 0.9105], ["Sc", 0.5112, 0.6366, 0.8255], ["O", 0.9614, 0.9981, 0.6315], ["La", 0.2965, 0.587, 0.9447], ["O", 0.7943, 0.355, 0.9037], ["La", 0.3602, 0.1675, 0.7701], ["O", 0.3901, 0.789, 0.6619], ["La", 0.2299, 0.4731, 0.7672], ["N", 0.1751, 0.6154, 0.8087], ["O", 0.1984, 0.2379, 0.7558], ["La", 0.7026, 0.9855, 0.9358], ["O", 0.9979, 0.9896, 0.9575], ["Sc", 0.5411, 0.1391, 0.8206], ["O", 0.6429, 0.7964, 0.632], ["O", 0.5038, 0.7867, 0.7958], ["La", 0.6413, 0.5906, 0.9389], ["La", 0.1176, 0.166, 0.9251], ["O", 0.0202, 0.4145, 0.8541], ["O", 0.306, 0.1267, 0.8173], ["Sc", 0.1472, 0.8704, 0.7345], ["Sc", 0.8312, 0.8723, 0.7161], ["O", 0.4042, 0.9319, 0.8334], ["O", 0.2613, 0.3084, 0.8599], ["N", 0.7314, 0.1533, 0.8249], ["O", 0.2962, 0.0621, 0.7247], ["Sc", 0.5921, 0.7405, 0.7606], ["O", 0.643, 0.7935, 0.962], ["N", 0.6714, 0.3544, 0.9583], ["O", 0.3161, 0.1653, 0.9565], ["O", 0.3129, 0.3635, 0.6985], ["Sc", 0.6823, 0.6732, 0.6575], ["Sc", 0.4946, 0.4974, 0.7197], ["O", 0.1995, 0.8137, 0.9609], ["O", 0.8931, 0.7609, 0.6904], ["O", 0.8829, 0.5542, 0.8328], ["O", 0.4949, 0.0477, 0.7779], ["Sc", 0.9389, 0.2871, 0.712], ["La", 0.8932, 0.3846, 0.7995], ["O", 0.5944, 0.0353, 0.8983], ["O", 0.518, 0.5227, 0.6331], ["O", 0.5494, 0.5182, 0.8526]]}, "structure_after_r2scan": {"lattice_angstrom": [[9.567, 5.524, 0.0], [-9.567, 5.524, 0.0], [0.0, 0.0, 47.161]], "sites_fractional": [["Ga", 0.9957, 0.4925, 0.5897], ["Ga", 0.1672, 0.8358, 0.5975], ["Ga", 0.9949, 0.9988, 0.5942], ["Ga", 0.1694, 0.3268, 0.5971], ["Ga", 0.3383, 0.6695, 0.5898], ["Ga", 0.3406, 0.1554, 0.5956], ["Ga", 0.5034, 0.5022, 0.5936], ["Ga", 0.6665, 0.8297, 0.5941], ["Ga", 0.5214, 0.0126, 0.598], ["Ga", 0.6674, 0.335, 0.5979], ["Ga", 0.8364, 0.6712, 0.5963], ["Ga", 0.8056, 0.1468, 0.5975], ["N", 0.1654, 0.6639, 0.5831], ["N", 0.3394, 0.9896, 0.582], ["N", 0.1712, 0.1619, 0.5822], ["N", 0.3306, 0.4982, 0.5816], ["N", 0.5014, 0.836, 0.5809], ["N", 0.5002, 0.3321, 0.5819], ["N", 0.6704, 0.6651, 0.58], ["N", 0.8292, 0.9983, 0.5803], ["N", 0.667, 0.1781, 0.5789], ["N", 0.8349, 0.5036, 0.5821], ["N", 0.0028, 0.8347, 0.5815], ["N", 0.9941, 0.3219, 0.5848], ["Ga", 0.1667, 0.6684, 0.5395], ["Ga", 0.3351, 0.9987, 0.5409], ["Ga", 0.1679, 0.1653, 0.5407], ["Ga", 0.3331, 0.4984, 0.5396], ["Ga", 0.502, 0.8364, 0.5396], ["Ga", 0.5005, 0.3323, 0.5407], ["Ga", 0.6678, 0.6669, 0.5396], ["Ga", 0.8327, 0.0001, 0.5398], ["Ga", 0.6663, 0.1682, 0.5394], ["Ga", 0.8304, 0.5, 0.5401], ["Ga", 1.0, 0.8335, 0.5404], ["Ga", 0.9982, 0.3287, 0.5407], ["N", 0.0, 0.5, 0.5263], ["N", 0.1667, 0.8333, 0.5263], ["N", 0.0, 0.0, 0.5263], ["N", 0.1667, 0.3333, 0.5263], ["N", 0.3333, 0.6667, 0.5263], ["N", 0.3333, 0.1667, 0.5263], ["N", 0.5, 0.5, 0.5263], ["N", 0.6667, 0.8333, 0.5263], ["N", 0.5, 0.0, 0.5263], ["N", 0.6667, 0.3333, 0.5263], ["N", 0.8333, 0.6667, 0.5263], ["N", 0.8333, 0.1667, 0.5263], ["Ga", 0.0, 0.5, 0.4848], ["Ga", 0.1667, 0.8333, 0.4848], ["Ga", 0.0, 0.0, 0.4848], ["Ga", 0.1667, 0.3333, 0.4848], ["Ga", 0.3333, 0.6667, 0.4848], ["Ga", 0.3333, 0.1667, 0.4848], ["Ga", 0.5, 0.5, 0.4848], ["Ga", 0.6667, 0.8333, 0.4848], ["Ga", 0.5, 0.0, 0.4848], ["Ga", 0.6667, 0.3333, 0.4848], ["Ga", 0.8333, 0.6667, 0.4848], ["Ga", 0.8333, 0.1667, 0.4848], ["N", 0.1667, 0.6667, 0.4712], ["N", 0.3333, 1.0, 0.4712], ["N", 0.1667, 0.1667, 0.4712], ["N", 0.3333, 0.5, 0.4712], ["N", 0.5, 0.8333, 0.4712], ["N", 0.5, 0.3333, 0.4712], ["N", 0.6667, 0.6667, 0.4712], ["N", 0.8333, 1.0, 0.4712], ["N", 0.6667, 0.1667, 0.4712], ["N", 0.8333, 0.5, 0.4712], ["N", 0.0, 0.8333, 0.4712], ["N", 1.0, 0.3333, 0.4712], ["Ga", 0.1667, 0.6667, 0.4297], ["Ga", 0.3333, 1.0, 0.4297], ["Ga", 0.1667, 0.1667, 0.4297], ["Ga", 0.3333, 0.5, 0.4297], ["Ga", 0.5, 0.8333, 0.4297], ["Ga", 0.5, 0.3333, 0.4297], ["Ga", 0.6667, 0.6667, 0.4297], ["Ga", 0.8333, 1.0, 0.4297], ["Ga", 0.6667, 0.1667, 0.4297], ["Ga", 0.8333, 0.5, 0.4297], ["Ga", 0.0, 0.8333, 0.4297], ["Ga", 1.0, 0.3333, 0.4297], ["N", 0.0, 0.5, 0.4162], ["N", 0.1667, 0.8333, 0.4162], ["N", 0.0, 0.0, 0.4162], ["N", 0.1667, 0.3333, 0.4162], ["N", 0.3333, 0.6667, 0.4162], ["N", 0.3333, 0.1667, 0.4162], ["N", 0.5, 0.5, 0.4162], ["N", 0.6667, 0.8333, 0.4162], ["N", 0.5, 0.0, 0.4162], ["N", 0.6667, 0.3333, 0.4162], ["N", 0.8333, 0.6667, 0.4162], ["N", 0.8333, 0.1667, 0.4162], ["Ga", 0.0, 0.5, 0.3747], ["Ga", 0.1667, 0.8333, 0.3747], ["Ga", 0.0, 0.0, 0.3747], ["Ga", 0.1667, 0.3333, 0.3747], ["Ga", 0.3333, 0.6667, 0.3747], ["Ga", 0.3333, 0.1667, 0.3747], ["Ga", 0.5, 0.5, 0.3747], ["Ga", 0.6667, 0.8333, 0.3747], ["Ga", 0.5, 0.0, 0.3747], ["Ga", 0.6667, 0.3333, 0.3747], ["Ga", 0.8333, 0.6667, 0.3747], ["Ga", 0.8333, 0.1667, 0.3747], ["N", 0.1667, 0.6667, 0.3611], ["N", 0.3333, 1.0, 0.3611], ["N", 0.1667, 0.1667, 0.3611], ["N", 0.3333, 0.5, 0.3611], ["N", 0.5, 0.8333, 0.3611], ["N", 0.5, 0.3333, 0.3611], ["N", 0.6667, 0.6667, 0.3611], ["N", 0.8333, 1.0, 0.3611], ["N", 0.6667, 0.1667, 0.3611], ["N", 0.8333, 0.5, 0.3611], ["N", 0.0, 0.8333, 0.3611], ["N", 1.0, 0.3333, 0.3611], ["H", 0.3333, 1.0, 0.3395], ["H", 0.1667, 0.1667, 0.3395], ["H", 0.3333, 0.5, 0.3395], ["H", 0.5, 0.8333, 0.3395], ["H", 0.6667, 0.6667, 0.3395], ["H", 0.6667, 0.1667, 0.3395], ["H", 0.8333, 0.5, 0.3395], ["H", 0.0, 0.8333, 0.3395], ["H", 1.0, 0.3333, 0.3395], ["Ga", 0.0049, 0.5059, 0.9985], ["Ga", 0.1727, 0.8393, 0.9969], ["Ga", 0.9924, 0.9981, 0.9971], ["Ga", 0.1641, 0.3311, 0.0082], ["Ga", 0.3341, 0.6741, 0.0109], ["Ga", 0.3312, 0.1665, 0.9956], ["Ga", 0.4913, 0.496, 0.0009], ["Ga", 0.6635, 0.8241, 0.9996], ["Ga", 0.5037, 0.0067, 0.9977], ["Ga", 0.6636, 0.337, 0.9977], ["Ga", 0.8406, 0.6678, 0.9982], ["Ga", 0.8306, 0.1696, 0.9993], ["N", 0.1651, 0.6704, 0.0144], ["N", 0.3361, 0.0041, 0.0122], ["N", 0.1642, 0.1639, 0.0127], ["N", 0.3282, 0.5021, 0.0164], ["N", 0.5034, 0.8383, 0.0141], ["N", 0.4934, 0.3308, 0.0132], ["N", 0.6667, 0.66, 0.0133], ["N", 0.8275, 0.9991, 0.0127], ["N", 0.6673, 0.1717, 0.0136], ["N", 0.8376, 0.5012, 0.0131], ["N", 0.0043, 0.8384, 0.0121], ["N", 0.9992, 0.3358, 0.0138], ["Ga", 0.1625, 0.6673, 0.0559], ["Ga", 0.334, 0.0008, 0.0535], ["Ga", 0.1668, 0.1628, 0.0549], ["Ga", 0.3344, 0.4996, 0.0577], ["Ga", 0.5046, 0.8386, 0.0559], ["Ga", 0.4993, 0.3315, 0.0541], ["Ga", 0.6679, 0.6658, 0.0545], ["Ga", 0.8332, 0.0004, 0.0541], ["Ga", 0.6664, 0.1679, 0.0543], ["Ga", 0.8326, 0.4999, 0.0541], ["Ga", 0.0004, 0.8338, 0.0536], ["Ga", 0.9971, 0.3335, 0.0556], ["N", 0.0, 0.5, 0.0686], ["N", 0.1667, 0.8333, 0.0686], ["N", 0.0, 0.0, 0.0686], ["N", 0.1667, 0.3333, 0.0686], ["N", 0.3333, 0.6667, 0.0686], ["N", 0.3333, 0.1667, 0.0686], ["N", 0.5, 0.5, 0.0686], ["N", 0.6667, 0.8333, 0.0686], ["N", 0.5, 0.0, 0.0686], ["N", 0.6667, 0.3333, 0.0686], ["N", 0.8333, 0.6667, 0.0686], ["N", 0.8333, 0.1667, 0.0686], ["Ga", 0.0, 0.5, 0.1101], ["Ga", 0.1667, 0.8333, 0.1101], ["Ga", 0.0, 0.0, 0.1101], ["Ga", 0.1667, 0.3333, 0.1101], ["Ga", 0.3333, 0.6667, 0.1101], ["Ga", 0.3333, 0.1667, 0.1101], ["Ga", 0.5, 0.5, 0.1101], ["Ga", 0.6667, 0.8333, 0.1101], ["Ga", 0.5, 0.0, 0.1101], ["Ga", 0.6667, 0.3333, 0.1101], ["Ga", 0.8333, 0.6667, 0.1101], ["Ga", 0.8333, 0.1667, 0.1101], ["N", 0.1667, 0.6667, 0.1237], ["N", 0.3333, 1.0, 0.1237], ["N", 0.1667, 0.1667, 0.1237], ["N", 0.3333, 0.5, 0.1237], ["N", 0.5, 0.8333, 0.1237], ["N", 0.5, 0.3333, 0.1237], ["N", 0.6667, 0.6667, 0.1237], ["N", 0.8333, 1.0, 0.1237], ["N", 0.6667, 0.1667, 0.1237], ["N", 0.8333, 0.5, 0.1237], ["N", 0.0, 0.8333, 0.1237], ["N", 1.0, 0.3333, 0.1237], ["Ga", 0.1667, 0.6667, 0.1652], ["Ga", 0.3333, 1.0, 0.1652], ["Ga", 0.1667, 0.1667, 0.1652], ["Ga", 0.3333, 0.5, 0.1652], ["Ga", 0.5, 0.8333, 0.1652], ["Ga", 0.5, 0.3333, 0.1652], ["Ga", 0.6667, 0.6667, 0.1652], ["Ga", 0.8333, 1.0, 0.1652], ["Ga", 0.6667, 0.1667, 0.1652], ["Ga", 0.8333, 0.5, 0.1652], ["Ga", 0.0, 0.8333, 0.1652], ["Ga", 1.0, 0.3333, 0.1652], ["N", 0.0, 0.5, 0.1788], ["N", 0.1667, 0.8333, 0.1788], ["N", 0.0, 0.0, 0.1788], ["N", 0.1667, 0.3333, 0.1788], ["N", 0.3333, 0.6667, 0.1788], ["N", 0.3333, 0.1667, 0.1788], ["N", 0.5, 0.5, 0.1788], ["N", 0.6667, 0.8333, 0.1788], ["N", 0.5, 0.0, 0.1788], ["N", 0.6667, 0.3333, 0.1788], ["N", 0.8333, 0.6667, 0.1788], ["N", 0.8333, 0.1667, 0.1788], ["Ga", 0.0, 0.5, 0.2203], ["Ga", 0.1667, 0.8333, 0.2203], ["Ga", 0.0, 0.0, 0.2203], ["Ga", 0.1667, 0.3333, 0.2203], ["Ga", 0.3333, 0.6667, 0.2203], ["Ga", 0.3333, 0.1667, 0.2203], ["Ga", 0.5, 0.5, 0.2203], ["Ga", 0.6667, 0.8333, 0.2203], ["Ga", 0.5, 0.0, 0.2203], ["Ga", 0.6667, 0.3333, 0.2203], ["Ga", 0.8333, 0.6667, 0.2203], ["Ga", 0.8333, 0.1667, 0.2203], ["N", 0.1667, 0.6667, 0.2339], ["N", 0.3333, 1.0, 0.2339], ["N", 0.1667, 0.1667, 0.2339], ["N", 0.3333, 0.5, 0.2339], ["N", 0.5, 0.8333, 0.2339], ["N", 0.5, 0.3333, 0.2339], ["N", 0.6667, 0.6667, 0.2339], ["N", 0.8333, 1.0, 0.2339], ["N", 0.6667, 0.1667, 0.2339], ["N", 0.8333, 0.5, 0.2339], ["N", 0.0, 0.8333, 0.2339], ["N", 1.0, 0.3333, 0.2339], ["H", 0.3333, 1.0, 0.2555], ["H", 0.1667, 0.1667, 0.2555], ["H", 0.3333, 0.5, 0.2555], ["H", 0.5, 0.8333, 0.2555], ["H", 0.6667, 0.6667, 0.2555], ["H", 0.6667, 0.1667, 0.2555], ["H", 0.8333, 0.5, 0.2555], ["H", 0.0, 0.8333, 0.2555], ["H", 1.0, 0.3333, 0.2555], ["Sc", 0.0308, 0.1541, 0.6578], ["La", 0.8631, 0.8557, 0.8669], ["O", 0.0955, 0.9568, 0.898], ["O", 0.6964, 0.3463, 0.636], ["Sc", 0.3857, 0.2996, 0.8319], ["Sc", 0.3793, 0.4567, 0.8859], ["O", 0.6498, 0.6454, 0.7949], ["O", 0.0343, 0.5079, 0.9595], ["Sc", 0.6008, 0.8982, 0.6596], ["Sc", 0.6767, 0.9327, 0.8155], ["O", 0.5059, 0.3911, 0.906], ["N", 0.668, 0.0612, 0.6283], ["Sc", 0.6358, 0.4732, 0.7782], ["O", 0.1732, 0.8357, 0.7715], ["La", 0.4287, 0.8014, 0.8763], ["O", 0.087, 0.4531, 0.7243], ["O", 0.9615, 0.1044, 0.7132], ["La", 0.2371, 0.9817, 0.8585], ["La", 0.8129, 0.1856, 0.8728], ["O", 0.7605, 0.3057, 0.7047], ["O", 0.147, 0.834, 0.6361], ["O", 0.8393, 0.6918, 0.6351], ["O", 0.6295, 0.8151, 0.8498], ["La", 0.329, 0.9557, 0.6713], ["O", 0.3492, 0.4373, 0.8067], ["O", 0.5233, 0.3651, 0.7448], ["Sc", 0.1701, 0.4127, 0.8356], ["O", 0.1828, 0.7408, 0.8824], ["O", 0.6882, 0.6562, 0.7362], ["O", 0.8052, 0.6646, 0.8957], ["N", 0.1462, 0.0662, 0.6737], ["La", 0.3925, 0.3103, 0.6577], ["O", 0.5742, 0.0438, 0.6859], ["La", 0.4999, 0.1756, 0.9294], ["O", 0.8297, 0.5278, 0.7667], ["O", 0.0474, 0.3, 0.8013], ["Sc", 0.1692, 0.1557, 0.7133], ["O", 0.7069, 0.8223, 0.6831], ["O", 0.9787, 0.9024, 0.7507], ["O", 0.0286, 0.8088, 0.8402], ["La", 0.0412, 0.7519, 0.9249], ["O", 0.2033, 0.7691, 0.7044], ["La", 0.6194, 0.0747, 0.7371], ["O", 0.3415, 0.5788, 0.8555], ["Sc", 0.3123, 0.803, 0.7965], ["O", 0.4274, 0.4885, 0.9649], ["Sc", 0.0586, 0.6169, 0.8466], ["Sc", 0.7232, 0.2209, 0.6617], ["La", 0.795, 0.5264, 0.715], ["O", 0.8395, 0.2201, 0.7543], ["O", 0.2152, 0.3877, 0.9164], ["O", 0.5509, 0.3045, 0.8027], ["Sc", 0.8426, 0.3665, 0.9437], ["O", 0.8424, 0.1985, 0.9603], ["O", 0.7113, 0.9236, 0.7481], ["La", 0.6889, 0.4387, 0.8692], ["O", 0.6013, 0.4993, 0.6857], ["N", 0.4077, 0.6135, 0.7363], ["La", 0.9541, 0.0944, 0.772], ["O", 0.8585, 0.6712, 0.9596], ["O", 0.8592, 0.9351, 0.8118], ["O", 0.5317, 0.0161, 0.9597], ["O", 0.1847, 0.3101, 0.6353], ["O", 0.4813, 0.2006, 0.8566], ["La", 0.9411, 0.7587, 0.7942], ["La", 0.2689, 0.6074, 0.6952], ["O", 0.9168, 0.2486, 0.6687], ["Sc", 0.0057, 0.8658, 0.6572], ["O", 0.3869, 0.1313, 0.6321], ["O", 0.8839, 0.0434, 0.8961], ["O", 0.4605, 0.6481, 0.91], ["Sc", 0.4983, 0.6193, 0.8255], ["O", 0.9524, 0.9898, 0.6321], ["La", 0.2919, 0.5675, 0.9437], ["O", 0.774, 0.3299, 0.9041], ["La", 0.3412, 0.1431, 0.7692], ["O", 0.3922, 0.7826, 0.6606], ["La", 0.2185, 0.4598, 0.767], ["N", 0.1569, 0.6038, 0.8102], ["O", 0.1868, 0.2286, 0.7555], ["La", 0.7096, 0.982, 0.9365], ["O", 0.9716, 0.0116, 0.9593], ["Sc", 0.5266, 0.118, 0.8203], ["O", 0.6218, 0.7787, 0.6304], ["O", 0.4903, 0.7714, 0.7961], ["La", 0.6384, 0.5785, 0.9374], ["La", 0.1153, 0.1422, 0.9249], ["O", 0.0009, 0.4063, 0.8544], ["O", 0.2679, 0.1041, 0.8157], ["Sc", 0.1216, 0.8511, 0.7309], ["Sc", 0.8265, 0.8612, 0.7182], ["O", 0.3851, 0.9124, 0.8335], ["O", 0.2406, 0.2931, 0.8596], ["N", 0.7174, 0.1338, 0.8254], ["O", 0.2761, 0.0454, 0.7233], ["Sc", 0.582, 0.7287, 0.7612], ["O", 0.6337, 0.7847, 0.9619], ["N", 0.664, 0.3529, 0.9584], ["O", 0.31, 0.1556, 0.9569], ["O", 0.3005, 0.3561, 0.6992], ["Sc", 0.6665, 0.6569, 0.6549], ["Sc", 0.4847, 0.4886, 0.7198], ["O", 0.1943, 0.8199, 0.9595], ["O", 0.9371, 0.7702, 0.6987], ["O", 0.8555, 0.5311, 0.8306], ["O", 0.479, 0.0293, 0.778], ["Sc", 0.9287, 0.277, 0.7126], ["La", 0.8795, 0.3702, 0.7999], ["O", 0.5886, 0.016, 0.8988], ["O", 0.5062, 0.5048, 0.6319], ["O", 0.5296, 0.4922, 0.8515]]}, "definitions": "The barrier for holes is the channel's valence edge less the insulator's, and that for electrons is the insulator's conduction edge less the channel's. By our own rule, the glass's valence edge passes over one filled level for every 20 anions, which in oxides usually puts it 0.2 to 0.7 eV under the highest, and with nitrogen can put it further. Its conduction edge passes over up to as many empty levels that are spread over fewer than ten atoms.", "run_times": ["r²SCAN and HSE06 on the channel's crystal (4 atoms): 11 s on 16 vCPUs (Intel Xeon).", "melt, quench and vibrations of the glass with PET-MAD, 6 runs (97 atoms): 1,010 to 1,946 s each on 4 vCPUs (AMD EPYC, Intel Xeon).", "r²SCAN relaxation of the glass in the DFT code, 6 runs (97 atoms): 165 to 887 s each on 16 vCPUs (Intel Xeon).", "levels of the glass in the DFT code, once with HSE06 and twice with dielectric-dependent PBE0, 6 runs (97 atoms): 393 to 632 s each on 16 vCPUs (Intel Xeon).", "melt and quench of the insulator on the channel with PET-MAD, 10 runs (279 atoms): 744 to 1,573 s each on 16 vCPUs (AMD EPYC, Intel Xeon).", "r²SCAN relaxation of the stack in the DFT code, 10 runs (369 atoms): 526 to 1,465 s each on 16 vCPUs (AMD EPYC, Intel Xeon)."]}